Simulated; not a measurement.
{"material": "amorphous SiO₂/largely crystalline HfO₂ with an oxide layer of 50% Mo and 50% Yb", "family": "dipole layers between amorphous silica and largely crystalline hafnia", "design": {"dopant": "Yb", "codopant": "Mo", "share": 50}, "added_cations_1e14_per_cm2": {"Mo": 3.63, "Yb": 3.63}, "method": "Learned potentials made this structure. NEP89 quenched the two films, and PET-MAD relaxed them, and then, with every mass set to 25 u, melted the middle of the stack at 5000 K, held it at 3200 K for 4.5 ps, cooled it to 1400 K in 9 ps and then to 100 K, and relaxed it. r²SCAN in VASP at 420 eV (PAW, Γ point, dipole correction) then relaxed it for up to 12 steps, towards 0.12 eV/Å. Atoms tagged 0 stayed where the potentials put them, and those tagged 2 moved as one body. A threshold shift is the vacuum step of a blank, which is the same stack with a layer of HfO₂, less this stack's. The learned potential is poor for open 4f shells, so it melted Lu in place of Yb, and only the DFT relaxation tells the two apart. There Yb is trivalent, with its 4f electrons held in the core, so their levels are left out of the gap. Our DFT code has no PAW file of Eu, Gd or Yb with 4f in the core, so VASP calculated these cells. The undoped ones are our DFT code's.", "check_against_measurements": "This method missed its check: for six elements, differences between mean shifts were 0.32 V off, where 0.25 was allowed and predicting no change gives 0.44. That supports a large change's direction, and not its size. The other quantities are unchecked. No measured shift was compared for Mo. No measured shift was compared for Yb.", "limits": "There is no silicon channel, gate metal or fixed charge, and the layer was put at the interface by hand. The potentials have no explicit long-range electrostatics. PET-MAD's energies favour large dipoles more than r²SCAN's do, so it probably exaggerates differences between layers. The slab's free faces can set its gap. The melt's height is fixed by an assumed volume for each oxide, which the added thickness mostly repeats.", "note": "This is one small glass. Its step scatters from glass to glass by 0.6 to 1.2 V, depending on the layer, so only the mean of many is a prediction. A state's shares are of its weight inside VASP's PAW spheres, and another division would give other shares.", "zero_of_the_shifts": "The blank only adds HfO₂ to HfO₂, which should shift nothing, yet its vacuum step lies 0.26 ± 0.05 V from that of the stack with no layer, for an unknown cause. So the zero of these shifts is unsure by about that much, and those from the blank were mostly more negative than the measured ones. This layer's mean shift is negative from the blank and positive from the stack with no layer, so the calculation doesn't show which way it moves a threshold.", "threshold_shift_of_all_cells_V": {"mean": -0.118, "standard_error": 0.078, "cells": 128, "mean_from_the_stack_with_no_layer": 0.147}, "r2SCAN": {"vacuum_step_hafnia_less_silica_eV": -1.583, "slab_gap_eV": 2.001, "highest_filled_state_shares": {"Si": 0.0, "O": 0.9, "Hf": 0.09, "Yb": 0.01, "Mo": 0.0}, "lowest_empty_state_shares": {"Si": 0.01, "O": 0.28, "Hf": 0.01, "Yb": 0.01, "Mo": 0.69}, "threshold_shift_V": -0.439, "largest_force_left_eV_per_angstrom": 0.558, "dopants": {"Mo": {"effective_coordination_number": 4.09, "oxygen_bond_angstrom": 1.789, "share_of_its_oxygens_on_Si": 0.28, "share_of_its_oxygens_on_Hf": 0.33}, "Yb": {"effective_coordination_number": 5.18, "oxygen_bond_angstrom": 2.189, "share_of_its_oxygens_on_Si": 0.4, "share_of_its_oxygens_on_Hf": 0.5}}, "Si_O_Si_bridges": 40, "oxygens_on_one_Si": 15, "O_O_bonds": 0}, "structure_from_the_learned_potentials": {"cell_angstrom": [10.5, 10.5, 30.0], "elements": "Si O O Si O O Si O O O O O O O O O O O Si Si O Si O O O O Si Si O O Si O O Si Si O Si O Si Si O O O O Si Si O O O O O O O Si Si O O O Si Si Si O O Si O O O Si O O O Si O Hf Hf O Hf O O O Hf O O Hf O O O O O O Hf Hf Hf O O O O Hf O Hf Hf O O Hf Hf O O Hf O Hf Hf O Hf O Hf O Hf O O O O O Hf O O Hf O O O Hf O O O O O O O O O O O Hf O Hf O O O Yb Mo O O O O O O Yb O Mo Mo O Mo O O O O O O O Yb Yb", "tags": "11011001011100100110111101100100010001010000011110010010001101101000101011122212211221222112121122221112122112222112111122112212112121122122111211111111111111111111111111", "positions_angstrom": [[2.371, 10.367, 10.727], [3.25, 6.532, 9.908], [6.627, 9.704, 5.424], [6.898, 8.681, 12.052], [7.318, 7.074, 11.977], [6.718, 4.893, 7.618], [4.509, 2.993, 8.332], [5.897, 2.904, 9.16], [7.6, 8.615, 7.716], [8.929, 10.418, 14.873], [5.252, 5.84, 11.28], [4.515, 2.747, 15.696], [5.556, 5.339, 5.281], [1.045, 4.351, 5.942], [3.754, 9.928, 9.934], [8.348, 3.036, 8.282], [1.243, 9.675, 5.555], [7.198, 2.417, 13.759], [3.929, 4.184, 16.321], [0.204, 8.68, 6.332], [1.102, 9.408, 10.337], [5.2, 8.756, 14.641], [1.91, 1.398, 10.31], [8.208, 9.448, 12.618], [4.457, 6.346, 7.401], [7.476, 5.026, 15.792], [3.62, 5.833, 11.349], [7.862, 9.688, 6.501], [9.864, 2.401, 6.245], [7.429, 4.677, 10.286], [4.021, 10.445, 8.441], [7.293, 3.114, 5.833], [2.915, 6.08, 5.308], [10.19, 3.018, 12.246], [3.371, 5.82, 8.464], [4.822, 3.277, 6.752], [7.117, 3.914, 8.862], [5.625, 8.94, 13.06], [1.555, 5.878, 6.198], [6.755, 6.096, 10.781], [3.652, 4.265, 8.881], [3.831, 10.454, 5.321], [1.917, 5.953, 7.779], [3.85, 1.557, 8.53], [6.113, 4.17, 6.28], [0.638, 2.053, 9.529], [7.061, 6.96, 9.446], [0.166, 4.336, 12.908], [2.88, 6.723, 12.547], [1.891, 1.73, 6.174], [5.171, 9.845, 7.459], [10.319, 2.895, 10.669], [8.015, 0.734, 6.99], [0.844, 2.901, 6.678], [9.164, 9.129, 13.884], [9.223, 9.119, 5.823], [2.683, 10.059, 7.606], [0.941, 3.118, 8.292], [10.4, 9.651, 9.302], [7.568, 8.486, 9.335], [2.395, 0.167, 6.119], [1.986, 2.79, 14.765], [0.178, 8.759, 13.696], [8.362, 2.306, 6.811], [10.245, 0.77, 9.046], [4.749, 7.971, 5.402], [0.517, 7.113, 5.94], [4.431, 6.442, 5.787], [9.053, 8.936, 9.832], [0.293, 8.938, 7.939], [6.633, 9.2, 10.514], [5.069, 9.499, 5.86], [10.284, 0.716, 21.078], [3.906, 4.011, 19.213], [5.916, 1.986, 20.567], [3.732, 9.18, 22.899], [4.85, 7.431, 23.188], [6.215, 0.428, 24.661], [2.333, 4.304, 20.36], [3.731, 5.685, 22.9], [4.847, 0.43, 23.186], [3.716, 0.696, 14.11], [6.29, 9.668, 18.783], [7.513, 9.174, 24.289], [3.732, 2.182, 22.898], [7.154, 7.314, 20.271], [8.983, 5.677, 22.9], [6.259, 2.174, 22.702], [8.657, 0.424, 24.711], [0.679, 4.919, 15.999], [1.051, 5.898, 20.652], [2.265, 9.178, 24.293], [9.218, 2.366, 20.161], [3.408, 3.932, 24.712], [9.46, 2.874, 15.524], [3.773, 8.689, 18.499], [8.657, 3.922, 24.71], [4.847, 3.933, 23.186], [8.662, 7.426, 24.717], [7.51, 2.173, 24.287], [7.238, 9.371, 20.587], [4.873, 7.816, 21.072], [8.993, 9.277, 19.823], [2.262, 2.18, 24.288], [2.417, 9.426, 17.169], [0.966, 3.931, 24.662], [8.984, 9.174, 22.899], [3.533, 9.087, 20.507], [7.273, 1.633, 16.304], [10.101, 7.426, 23.191], [10.097, 3.925, 23.187], [1.013, 9.169, 22.709], [7.512, 5.675, 24.289], [7.65, 0.935, 20.498], [1.839, 2.028, 20.695], [3.414, 7.433, 24.719], [7.206, 3.659, 17.483], [6.997, 7.528, 17.171], [2.098, 7.653, 20.553], [5.063, 0.185, 21.082], [6.261, 9.172, 22.705], [6.22, 7.426, 24.662], [0.352, 9.244, 20.411], [1.082, 9.383, 18.541], [6.216, 3.929, 24.66], [2.262, 5.681, 24.292], [5.794, 7.17, 14.88], [1.009, 2.174, 22.704], [7.582, 3.469, 20.675], [5.922, 0.421, 17.262], [6.26, 5.676, 22.704], [10.282, 3.914, 21.057], [1.01, 5.674, 22.706], [7.352, 5.138, 18.681], [10.176, 7.334, 21.118], [3.408, 0.432, 24.711], [8.982, 2.173, 22.896], [2.749, 3.683, 17.414], [0.971, 7.425, 24.667], [0.966, 0.43, 24.662], [6.003, 2.272, 18.49], [6.695, 5.315, 20.582], [4.914, 5.703, 19.624], [10.098, 0.425, 23.187], [3.708, 2.122, 19.859], [9.323, 6.814, 16.721], [1.599, 0.734, 16.327], [2.168, 4.747, 13.559], [0.477, 6.39, 16.91], [3.45, 5.171, 15.197], [5.112, 4.601, 17.336], [1.543, 7.722, 16.296], [0.721, 2.173, 19.107], [2.193, 0.061, 20.759], [3.623, 8.736, 15.017], [2.209, 8.524, 13.397], [6.016, 9.696, 15.664], [8.394, 1.722, 14.726], [3.113, 1.55, 15.402], [3.943, 0.468, 16.972], [7.385, 6.792, 15.674], [9.631, 1.793, 13.043], [0.713, 5.918, 18.61], [2.618, 10.113, 12.254], [8.971, 2.902, 18.183], [5.129, 3.839, 21.074], [8.424, 7.788, 14.558], [3.114, 4.371, 11.776], [0.571, 2.761, 17.076], [5.583, 7.454, 18.771]]}, "structure_after_r2SCAN": {"cell_angstrom": [10.5, 10.5, 30.0], "elements": "Si O O Si O O Si O O O O O O O O O O O Si Si O Si O O O O Si Si O O Si O O Si Si O Si O Si Si O O O O Si Si O O O O O O O Si Si O O O Si Si Si O O Si O O O Si O O O Si O Hf Hf O Hf O O O Hf O O Hf O O O O O O Hf Hf Hf O O O O Hf O Hf Hf O O Hf Hf O O Hf O Hf Hf O Hf O Hf O Hf O O O O O Hf O O Hf O O O Hf O O O O O O O O O O O Hf O Hf O O O Yb Mo O O O O O O Yb O Mo Mo O Mo O O O O O O O Yb Yb", "tags": "11011001011100100110111101100100010001010000011110010010001101101000101011122212211221222112121122221112122112222112111122112212112121122122111211111111111111111111111111", "positions_angstrom": [[2.467, 10.416, 10.781], [3.301, 6.536, 9.914], [6.627, 9.704, 5.424], [7.341, 8.632, 12.073], [7.647, 7.004, 11.982], [6.718, 4.893, 7.618], [4.509, 2.993, 8.332], [5.892, 2.914, 9.164], [7.6, 8.615, 7.716], [9.457, 10.421, 14.771], [5.452, 6.064, 11.192], [5.268, 2.989, 15.458], [5.556, 5.339, 5.281], [1.045, 4.351, 5.942], [3.815, 9.944, 9.948], [8.348, 3.036, 8.282], [1.243, 9.675, 5.555], [8.083, 2.661, 13.715], [4.718, 4.379, 16.208], [0.204, 8.68, 6.332], [1.222, 9.442, 10.356], [5.893, 8.825, 14.787], [1.985, 1.444, 10.348], [8.736, 9.366, 12.497], [4.457, 6.346, 7.401], [8.316, 5.106, 15.764], [3.84, 5.972, 11.364], [7.862, 9.688, 6.501], [9.864, 2.401, 6.245], [7.488, 4.62, 10.295], [4.021, 10.445, 8.441], [7.293, 3.114, 5.833], [2.915, 6.08, 5.308], [10.678, 3.003, 12.251], [3.371, 5.82, 8.464], [4.822, 3.277, 6.752], [7.117, 3.914, 8.862], [6.201, 8.976, 13.197], [1.555, 5.878, 6.198], [6.989, 6.101, 10.777], [3.652, 4.265, 8.881], [3.831, 10.454, 5.321], [1.917, 5.953, 7.779], [3.85, 1.557, 8.53], [6.113, 4.17, 6.28], [0.711, 2.078, 9.542], [7.367, 6.909, 9.432], [0.616, 4.3, 12.971], [3.234, 6.9, 12.598], [1.891, 1.73, 6.174], [5.171, 9.845, 7.459], [10.475, 2.992, 10.686], [8.015, 0.734, 6.99], [0.844, 2.901, 6.678], [9.698, 9.137, 13.781], [9.223, 9.119, 5.823], [2.683, 10.059, 7.606], [0.941, 3.118, 8.292], [10.517, 9.671, 9.32], [7.711, 8.47, 9.327], [2.395, 0.167, 6.119], [2.689, 2.946, 14.777], [0.71, 8.726, 13.678], [8.362, 2.306, 6.811], [10.328, 0.787, 9.08], [4.749, 7.971, 5.402], [0.517, 7.113, 5.94], [4.431, 6.442, 5.787], [9.169, 8.96, 9.818], [0.293, 8.938, 7.939], [6.829, 9.114, 10.587], [5.069, 9.499, 5.86], [11.187, 1.014, 21.044], [4.797, 4.282, 19.117], [6.831, 2.298, 20.534], [4.672, 9.498, 22.84], [5.79, 7.75, 23.129], [7.155, 0.747, 24.601], [3.212, 4.651, 20.215], [4.671, 6.004, 22.84], [5.787, 0.749, 23.126], [4.428, 0.807, 13.986], [7.221, 9.931, 18.792], [8.453, 9.493, 24.229], [4.672, 2.501, 22.838], [8.053, 7.578, 20.21], [9.923, 5.996, 22.84], [7.199, 2.493, 22.642], [9.597, 0.743, 24.651], [1.439, 5.126, 16.006], [2.045, 6.288, 20.598], [3.204, 9.497, 24.233], [10.109, 2.624, 20.114], [4.348, 4.251, 24.652], [10.33, 2.785, 15.498], [4.684, 9.108, 18.468], [9.597, 4.242, 24.65], [5.787, 4.252, 23.126], [9.602, 7.745, 24.657], [8.45, 2.492, 24.227], [8.21, 9.642, 20.538], [5.766, 8.143, 21.009], [9.94, 9.578, 19.781], [3.202, 2.499, 24.228], [3.283, 9.69, 17.12], [1.906, 4.25, 24.602], [9.924, 9.493, 22.84], [4.476, 9.495, 20.485], [8.016, 1.763, 16.264], [11.041, 7.745, 23.132], [11.037, 4.244, 23.127], [1.953, 9.488, 22.649], [8.452, 5.994, 24.229], [8.547, 1.218, 20.477], [2.69, 2.386, 20.633], [4.354, 7.752, 24.659], [8.062, 3.816, 17.44], [7.869, 7.675, 17.214], [3.05, 8.009, 20.504], [5.95, 0.525, 21.046], [7.2, 9.491, 22.645], [7.16, 7.745, 24.603], [1.298, 9.565, 20.384], [1.972, 9.612, 18.507], [7.156, 4.248, 24.601], [3.202, 6.0, 24.232], [6.415, 7.244, 15.078], [1.949, 2.493, 22.644], [8.507, 3.766, 20.628], [6.724, 0.606, 17.266], [7.2, 5.995, 22.644], [11.245, 4.096, 21.017], [1.95, 5.993, 22.647], [8.185, 5.308, 18.6], [11.129, 7.653, 21.075], [4.348, 0.751, 24.651], [9.922, 2.492, 22.837], [3.59, 3.876, 17.345], [1.91, 7.744, 24.608], [1.906, 0.749, 24.602], [6.851, 2.478, 18.468], [7.591, 5.598, 20.489], [5.806, 5.981, 19.5], [11.038, 0.744, 23.127], [4.578, 2.451, 19.845], [10.102, 7.044, 16.598], [2.424, 0.892, 16.272], [2.561, 4.922, 13.699], [1.241, 6.645, 16.89], [4.158, 5.366, 15.123], [5.936, 4.74, 17.214], [2.261, 7.986, 16.244], [1.583, 2.413, 19.04], [3.083, 0.404, 20.706], [4.328, 8.922, 15.176], [2.792, 8.704, 13.567], [6.741, 9.773, 15.779], [9.146, 1.77, 14.684], [3.916, 1.727, 15.289], [4.769, 0.779, 16.886], [8.085, 6.868, 15.714], [10.372, 1.668, 13.015], [1.494, 6.261, 18.604], [2.764, 10.288, 12.317], [9.821, 3.111, 18.122], [6.04, 4.159, 21.003], [8.962, 7.791, 14.452], [3.432, 4.507, 11.879], [1.446, 2.946, 17.004], [6.42, 7.793, 18.762]]}, "run_times": ["melt and quench of 2 cells with the learned potential PET-MAD, 64 runs (170 atoms): 2,215 to 4,688 s each on 4 vCPUs (AMD EPYC, Intel Xeon).", "r²SCAN relaxation in VASP, 128 runs (170 atoms): 1,305 to 7,396 s each on 16 vCPUs (AMD EPYC, Intel Xeon).", "HSE06 single point in VASP, 4 runs (170 atoms): 1,923 to 3,424 s each on 16 vCPUs (AMD EPYC, Intel Xeon)."]}